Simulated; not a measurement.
{"material": "amorphous SiO₂/largely crystalline HfO₂ with an oxide layer of 50% Ge and 50% Ti", "family": "dipole layers between amorphous silica and largely crystalline hafnia", "design": {"dopant": "Ge", "codopant": "Ti", "share": 50}, "added_cations_1e14_per_cm2": {"Ge": 3.63, "Ti": 3.63}, "method": "Learned potentials made this structure. NEP89 quenched the two films, and PET-MAD relaxed them, and then, with every mass set to 25 u, melted the middle of the stack at 5000 K, held it at 3200 K for 4.5 ps, cooled it to 1400 K in 9 ps and then to 100 K, and relaxed it. r²SCAN at 500 eV (PAW, Γ point, dipole correction) then relaxed it for up to 12 steps, towards 0.12 eV/Å. Atoms tagged 0 stayed where the potentials put them, and those tagged 2 moved as one body. The undoped stacks' and crystalline oxides' values were calculated beforehand in the DFT code, with the same PAW files. A threshold shift is the vacuum step of a blank, which is the same stack with a layer of HfO₂, less this stack's.", "check_against_measurements": "This method missed its check: for six elements, differences between mean shifts were 0.32 V off, where 0.25 was allowed and predicting no change gives 0.44. That supports a large change's direction, and not its size. The other quantities are unchecked. No measured shift was compared for Ge. Measured with Ti alone, in other stacks: about +0.25 V for 1 nm of its oxide (Maeng et al., Applied Physics Letters 96, 082905, 2010).", "limits": "There is no silicon channel, gate metal or fixed charge, and the layer was put at the interface by hand. The potentials have no explicit long-range electrostatics. PET-MAD's energies favour large dipoles more than r²SCAN's do, so it probably exaggerates differences between layers. The slab's free faces can set its gap. The melt's height is fixed by an assumed volume for each oxide, which the added thickness mostly repeats.", "note": "This is one small glass. Its step scatters from glass to glass by 0.6 to 1.2 V, depending on the layer, so only the mean of many is a prediction. A state's shares are as the DFT code divides it among the atoms, and another division would give other shares.", "zero_of_the_shifts": "The blank only adds HfO₂ to HfO₂, which should shift nothing, yet its vacuum step lies 0.26 ± 0.05 V from that of the stack with no layer, for an unknown cause. So the zero of these shifts is unsure by about that much, and those from the blank were mostly more negative than the measured ones. This layer's mean shift is negative from the blank and positive from the stack with no layer, so the calculation doesn't show which way it moves a threshold.", "threshold_shift_of_all_cells_V": {"mean": -0.12, "standard_error": 0.07, "cells": 124, "mean_from_the_stack_with_no_layer": 0.134}, "r2SCAN": {"vacuum_step_hafnia_less_silica_eV": -1.784, "slab_gap_eV": 3.325, "highest_filled_state_shares": {"Si": 0.0, "O": 0.96, "Hf": 0.04, "Ge": 0.0, "Ti": 0.01}, "lowest_empty_state_shares": {"Si": 0.02, "O": 0.21, "Hf": 0.0, "Ge": 0.0, "Ti": 0.77}, "threshold_shift_V": 0.0, "largest_force_left_eV_per_angstrom": 0.177, "dopants": {"Ge": {"effective_coordination_number": 4.0, "oxygen_bond_angstrom": 1.76, "share_of_its_oxygens_on_Si": 0.27, "share_of_its_oxygens_on_Hf": 0.47}, "Ti": {"effective_coordination_number": 4.48, "oxygen_bond_angstrom": 1.892, "share_of_its_oxygens_on_Si": 0.5, "share_of_its_oxygens_on_Hf": 0.33}}, "Si_O_Si_bridges": 41, "oxygens_on_one_Si": 14, "O_O_bonds": 0}, "structure_from_the_learned_potentials": {"cell_angstrom": [10.5, 10.5, 29.0], "elements": "Si Si Si O O Si O Si O O O O O Si O Si O Si O O O Si O O Si O O O O O Si Si Si O Si Si O Si O O O O Si O Si O O O O O Si Si O O O Si Si O O O Si O O Si O O O O O O O O O O Hf O Hf Hf Hf O O Hf O O O O O O Hf Hf O Hf Hf O O Hf Hf O O Hf Hf Hf O O O Hf O Hf O Hf Hf O O O O O Hf O O Hf O O O O O O O O O O Hf O O O O O Hf O O Hf O O O Hf O O Ge O Ge O O O O O Ti Ge O Ti O O O Ge Ti O O O Ti O", "tags": "011111111000010101011101111100100011001111100111110000000001000010010111211122221121122112212122121221212111221211121122111121211211222121222221111111111111111111111111", "positions_angstrom": [[6.223, 4.49, 6.497], [6.092, 4.154, 9.592], [8.448, 2.535, 10.447], [5.246, 3.447, 12.429], [5.137, 9.07, 15.347], [1.015, 5.469, 10.898], [1.036, 4.809, 9.408], [9.272, 3.352, 16.137], [8.132, 2.208, 15.997], [4.187, 0.811, 5.846], [7.568, 8.087, 5.948], [6.368, 3.982, 8.025], [7.666, 4.291, 5.749], [3.574, 6.924, 11.256], [9.73, 7.758, 7.429], [4.391, 2.692, 11.226], [4.166, 2.169, 8.041], [7.91, 0.852, 15.088], [9.373, 4.705, 7.684], [9.439, 3.657, 9.933], [3.814, 8.398, 17.694], [2.708, 1.48, 13.457], [4.89, 8.663, 6.302], [10.169, 3.35, 14.754], [7.083, 9.207, 11.839], [6.642, 5.62, 9.918], [6.927, 7.863, 10.98], [5.818, 9.341, 12.825], [3.679, 10.112, 8.14], [10.27, 10.38, 7.157], [7.489, 0.134, 9.235], [9.988, 9.17, 8.171], [6.169, 7.696, 6.757], [6.127, 0.39, 8.322], [6.136, 7.138, 9.797], [5.269, 10.137, 14.12], [9.416, 6.224, 5.4], [9.2, 7.764, 5.895], [6.944, 3.098, 10.488], [0.42, 4.415, 12.058], [2.605, 8.264, 11.082], [2.575, 5.656, 11.267], [1.104, 8.506, 10.424], [8.571, 9.499, 8.848], [10.389, 3.931, 8.696], [4.53, 7.122, 9.966], [8.454, 1.429, 9.283], [4.556, 3.846, 10.062], [0.409, 7.001, 10.692], [8.503, 9.223, 12.599], [9.216, 4.729, 6.053], [3.746, 9.859, 6.52], [6.428, 7.874, 8.381], [5.076, 3.48, 5.892], [2.205, 9.547, 5.98], [0.645, 10.102, 5.824], [0.906, 2.618, 6.154], [0.977, 9.071, 8.791], [0.717, 1.18, 5.352], [1.709, 1.618, 17.775], [3.995, 2.358, 6.42], [5.842, 6.102, 6.459], [2.51, 2.918, 6.028], [4.596, 0.791, 8.803], [4.559, 1.254, 10.383], [0.59, 2.769, 7.774], [10.373, 3.712, 5.478], [0.305, 9.71, 11.153], [10.183, 8.895, 5.129], [6.202, 4.915, 14.358], [1.073, 1.396, 13.074], [4.6, 6.492, 12.484], [9.729, 4.7, 22.049], [6.625, 0.749, 18.768], [6.16, 2.374, 19.768], [1.194, 3.393, 19.683], [0.98, 0.565, 22.342], [6.229, 8.473, 23.439], [2.725, 3.226, 23.441], [6.229, 9.947, 22.05], [4.365, 3.343, 19.459], [9.93, 2.313, 19.55], [6.228, 1.974, 21.856], [0.9, 0.915, 20.246], [2.786, 10.323, 19.113], [4.477, 1.93, 23.814], [0.979, 1.935, 23.814], [5.832, 6.517, 18.292], [6.406, 7.58, 19.84], [9.729, 3.228, 23.442], [2.73, 9.95, 22.056], [0.952, 10.141, 18.321], [6.226, 3.225, 23.441], [9.64, 5.853, 18.317], [0.979, 7.183, 23.815], [9.732, 8.477, 23.443], [4.725, 10.163, 18.559], [2.729, 1.977, 21.856], [3.254, 4.695, 14.119], [4.479, 0.563, 22.341], [4.476, 5.811, 22.335], [8.058, 9.856, 18.025], [6.232, 7.223, 21.852], [5.994, 4.074, 17.296], [7.975, 1.93, 23.813], [2.595, 5.637, 15.692], [2.945, 3.894, 17.09], [2.708, 1.872, 19.735], [7.98, 7.18, 23.808], [0.978, 5.816, 22.339], [9.643, 7.309, 19.731], [0.975, 4.377, 23.868], [4.296, 1.233, 17.271], [7.937, 6.218, 20.282], [4.581, 0.973, 20.254], [4.477, 4.371, 23.862], [0.924, 4.944, 18.361], [0.909, 6.062, 20.176], [9.735, 1.979, 21.858], [2.73, 8.475, 23.441], [2.641, 6.118, 18.195], [7.008, 10.423, 10.766], [2.623, 2.152, 14.945], [8.068, 8.806, 19.912], [7.977, 4.372, 23.864], [0.705, 5.479, 16.378], [9.731, 9.95, 22.055], [4.638, 8.677, 20.098], [1.086, 9.562, 16.484], [6.228, 4.697, 22.049], [2.91, 7.583, 19.696], [9.598, 0.587, 18.535], [4.48, 7.178, 23.808], [2.728, 7.226, 21.854], [9.74, 7.229, 21.855], [6.265, 8.88, 17.965], [7.978, 5.812, 22.337], [7.209, 6.836, 16.209], [2.726, 4.699, 22.053], [7.979, 0.561, 22.342], [4.481, 9.62, 23.866], [7.977, 9.622, 23.867], [0.981, 9.625, 23.871], [4.466, 5.046, 18.318], [9.905, 7.519, 15.252], [6.383, 0.798, 14.466], [0.908, 8.435, 15.184], [2.3, 7.44, 15.009], [6.622, 5.134, 16.035], [3.806, 0.287, 13.673], [0.706, 9.291, 13.703], [3.077, 2.348, 12.128], [9.27, 8.197, 17.768], [8.448, 4.775, 16.071], [5.237, 7.8, 16.695], [2.961, 2.156, 16.64], [0.972, 8.47, 19.452], [10.034, 10.21, 12.777], [10.021, 3.274, 17.607], [9.137, 0.86, 14.04], [8.062, 2.866, 19.892], [4.788, 4.908, 13.314], [9.142, 6.654, 16.592], [4.312, 6.04, 20.211], [8.037, 10.109, 16.097], [4.543, 6.077, 16.258], [10.395, 2.884, 13.009], [9.093, 2.148, 11.89]]}, "structure_after_r2SCAN": {"cell_angstrom": [10.5, 10.5, 29.0], "elements": "Si Si Si O O Si O Si O O O O O Si O Si O Si O O O Si O O Si O O O O O Si Si Si O Si Si O Si O O O O Si O Si O O O O O Si Si O O O Si Si O O O Si O O Si O O O O O O O O O O Hf O Hf Hf Hf O O Hf O O O O O O Hf Hf O Hf Hf O O Hf Hf O O Hf Hf Hf O O O Hf O Hf O Hf Hf O O O O O Hf O O Hf O O O O O O O O O O Hf O O O O O Hf O O Hf O O O Hf O O Ge O Ge O O O O O Ti Ge O Ti O O O Ge Ti O O O Ti O", "tags": "011111111000010101011101111100100011001111100111110000000001000010010111211122221121122112212122121221212111221211121122111121211211222121222221111111111111111111111111", "positions_angstrom": [[6.223, 4.49, 6.497], [6.116, 4.195, 9.59], [8.436, 2.495, 10.28], [5.03, 3.556, 12.427], [4.881, 9.474, 15.174], [0.915, 5.51, 10.9], [1.011, 4.823, 9.423], [8.949, 3.786, 16.016], [7.782, 2.662, 15.857], [4.187, 0.811, 5.846], [7.568, 8.087, 5.948], [6.368, 3.982, 8.025], [7.666, 4.291, 5.749], [3.477, 7.001, 11.21], [9.73, 7.758, 7.429], [4.285, 2.797, 11.137], [4.166, 2.169, 8.041], [7.639, 1.332, 14.887], [9.373, 4.705, 7.684], [9.388, 3.693, 9.9], [3.49, 8.909, 17.507], [2.551, 1.838, 13.311], [4.89, 8.663, 6.302], [9.932, 3.705, 14.715], [6.916, 9.389, 11.788], [6.598, 5.68, 9.963], [6.767, 8.014, 10.982], [5.596, 9.646, 12.664], [3.679, 10.112, 8.14], [10.27, 10.38, 7.157], [7.512, 0.173, 9.142], [9.988, 9.17, 8.171], [6.169, 7.696, 6.757], [6.127, 0.39, 8.322], [6.058, 7.187, 9.8], [5.046, 10.495, 13.926], [9.416, 6.224, 5.4], [9.2, 7.764, 5.895], [6.96, 3.123, 10.5], [0.212, 4.526, 12.042], [2.51, 8.339, 11.084], [2.482, 5.726, 11.261], [1.015, 8.532, 10.416], [8.571, 9.499, 8.848], [10.389, 3.931, 8.696], [4.442, 7.172, 9.916], [8.389, 1.518, 9.007], [4.558, 3.925, 9.994], [0.318, 7.04, 10.67], [8.269, 9.451, 12.676], [9.216, 4.729, 6.053], [3.746, 9.859, 6.52], [6.428, 7.874, 8.381], [5.076, 3.48, 5.892], [2.205, 9.547, 5.98], [0.645, 10.102, 5.824], [0.906, 2.618, 6.154], [0.977, 9.071, 8.791], [0.717, 1.18, 5.352], [1.39, 2.143, 17.502], [3.995, 2.358, 6.42], [5.842, 6.102, 6.459], [2.51, 2.918, 6.028], [4.596, 0.791, 8.803], [4.536, 1.317, 10.377], [0.59, 2.769, 7.774], [10.373, 3.712, 5.478], [0.11, 9.699, 11.105], [10.183, 8.895, 5.129], [5.87, 4.978, 14.435], [0.914, 1.789, 13.092], [4.524, 6.62, 12.43], [9.372, 5.345, 21.836], [6.303, 1.258, 18.535], [5.799, 2.97, 19.368], [0.854, 3.939, 19.482], [0.622, 1.21, 22.129], [5.871, 9.118, 23.226], [2.367, 3.872, 23.228], [5.871, 10.592, 21.837], [3.937, 3.945, 19.363], [9.577, 2.849, 19.386], [5.871, 2.62, 21.643], [0.568, 1.483, 20.034], [2.457, 10.866, 18.908], [4.119, 2.575, 23.601], [0.621, 2.58, 23.601], [5.498, 7.041, 18.14], [6.09, 8.183, 19.636], [9.371, 3.874, 23.228], [2.372, 10.595, 21.843], [0.628, 10.723, 18.109], [5.868, 3.87, 23.228], [9.299, 6.371, 18.131], [0.621, 7.828, 23.602], [9.374, 9.122, 23.23], [4.401, 10.694, 18.384], [2.372, 2.622, 21.643], [2.973, 5.049, 14.012], [4.121, 1.208, 22.128], [4.119, 6.456, 22.122], [7.733, 10.404, 17.8], [5.874, 7.868, 21.639], [5.727, 4.518, 17.423], [7.617, 2.575, 23.6], [2.286, 6.107, 15.496], [2.639, 4.423, 16.928], [2.384, 2.45, 19.531], [7.622, 7.825, 23.595], [0.62, 6.461, 22.126], [9.309, 7.876, 19.51], [0.617, 5.022, 23.655], [4.035, 1.885, 17.232], [7.591, 6.819, 20.069], [4.263, 1.564, 20.024], [4.12, 5.016, 23.649], [0.582, 5.481, 18.175], [0.566, 6.657, 19.969], [9.377, 2.624, 21.645], [2.372, 9.12, 23.228], [2.278, 6.678, 17.993], [7.077, 10.58, 10.698], [2.633, 2.569, 14.761], [7.746, 9.406, 19.697], [7.619, 5.018, 23.651], [0.407, 5.94, 16.194], [9.374, 10.595, 21.842], [4.306, 9.261, 19.909], [0.782, 9.908, 16.377], [5.87, 5.342, 21.836], [2.538, 8.19, 19.478], [9.263, 1.128, 18.334], [4.122, 7.823, 23.595], [2.37, 7.872, 21.641], [9.382, 7.874, 21.642], [5.944, 9.404, 17.749], [7.62, 6.457, 22.124], [6.849, 7.23, 16.041], [2.368, 5.344, 21.84], [7.621, 1.206, 22.128], [4.123, 10.265, 23.653], [7.62, 10.267, 23.654], [0.623, 10.27, 23.658], [4.074, 5.613, 18.219], [9.575, 7.957, 15.059], [6.124, 1.185, 14.26], [0.575, 8.874, 15.011], [1.961, 7.881, 14.747], [6.298, 5.505, 16.03], [3.581, 0.592, 13.48], [0.373, 9.923, 13.674], [2.859, 2.559, 11.882], [8.854, 8.67, 17.558], [8.124, 5.205, 15.951], [4.921, 8.253, 16.551], [2.704, 2.705, 16.469], [0.602, 9.062, 19.256], [9.711, 10.527, 12.493], [9.677, 3.77, 17.481], [8.837, 1.475, 13.807], [7.688, 3.347, 19.688], [4.554, 5.044, 13.274], [8.782, 7.128, 16.407], [3.911, 6.655, 20.015], [7.844, 10.566, 15.851], [4.246, 6.494, 16.132], [10.097, 3.014, 13.023], [9.239, 1.875, 11.547]]}, "run_times": ["melt and quench of 2 cells with the learned potential PET-MAD, 64 runs (168 atoms): 2,103 to 5,665 s each on 4 vCPUs (AMD EPYC, Intel Xeon).", "r²SCAN relaxation, 126 runs (168 atoms): 106 to 608 s each on 16 vCPUs (AMD EPYC, Intel Xeon).", "HSE06 single point, 4 runs (168 atoms): 455 to 755 s each on 16 vCPUs (AMD EPYC)."]}